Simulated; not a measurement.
{"formula": "MnIn2TeO8", "space_group": "Cmmm", "property": "band gap and magnetic moments under pressure", "method": {"name": "r²SCAN+U (U = 1.7 eV on Mn), from cells of slightly less and more volume with the shape and atoms relaxed, at 0 K", "program": "dft", "known_error": "In our tests of r²SCAN on nine mostly stiff crystals without moments, the gap's dE/d ln V was on average 1.0 eV from the measured one and its dE/dP 7 meV per GPa, though a soft crystal's error per GPa can be many times that, and those tests say nothing of a magnet's slopes."}, "notes": ["The slopes leave out spin–orbit coupling, which can change them.", "The remaining notes are on the crystal's structure and ground state.", "In our tests on oxides, the gap in r²SCAN with a U missed measured ones by 0.5 eV on average, and was about as often too wide as too narrow.", "r²SCAN+U can choose the wrong magnetic order, or give one to a crystal that really has none."], "structure": {"cell": {"a": 6.568, "b": 6.913, "c": 6.203}, "sites": [["Mn", "2a", 0, 0, 0], ["In", "4l", 0, 0.5, 0.2424], ["Te", "2d", 0, 0, 0.5], ["O", "4g", 0.2819, 0, 0], ["O", "4h", 0.2901, 0, 0.5], ["O", "8n", 0, 0.1774, 0.2545]], "relaxed_in": "r²SCAN+U (U = 1.7 eV on Mn)", "starting_structure": "a guess, made by putting other elements into a known structure and scaling its cell"}, "values": {"gap_slope_with_pressure_meV_per_GPa": 25.2, "gap_slope_with_log_volume_eV": -4.26, "least_direct_gap_slope_with_log_volume_eV": -4.45, "log_moment_slope_with_log_volume": 0.68, "hydrostatic_bulk_modulus_GPa": 169}, "ground_state": {"method": "r²SCAN+U", "program": "dft", "energy_above_hull_meV_per_atom": 94, "band_gap_eV": 1.32, "band_gap_with_spin_orbit_eV": 1.32, "magnetic_order": "antiferromagnetic"}, "notes_on_the_results": {"notes": ["With 2% less and more volume (steps of 0.02 in ln V), and the shape and atoms relaxed, in the same magnetic order, the pressure changes by +3.60 and −3.17 GPa, which is a bulk modulus of 169 GPa. Each 1% of volume changes a by 0.25%, b by 0.54% and c by 0.20%.", "The r²SCAN+U gap changes by +88 meV when squeezed and by −83 meV when stretched, so dE/d ln V is −4.26 eV and dE/dP is 25.2 meV per GPa.", "The least direct gap changes by +91 meV when squeezed and by −86 meV when stretched, so its dE/d ln V is −4.45 eV and its dE/dP is 26.3 meV per GPa.", "The integral of the spin density's size, which is 0.30 μB per atom, changes by −1.31% when squeezed and by +1.42% when stretched, so d ln m/d ln V is 0.68."]}, "run_times": {"this_property": ["r²SCAN+U relaxation in a fixed cell, 9 runs (24 atoms, 128 k-points, spin-polarised): from 25 s (2 steps) to 40 s (4 steps) on 16 vCPUs (AMD EPYC), summing to 5.2 min.", "r²SCAN+U single point with band energies, 3 runs (24 atoms, 128 k-points, bands at 52 k-points, spin-polarised): 24 to 27 s each on 16 vCPUs (AMD EPYC), summing to 75 s.", "Together these used 1.7 vCPU-hours."]}}